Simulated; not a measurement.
{"formula": "LaNi2Al9", "space_group": "P6/mmm", "property": "plasma frequency and Fermi velocity", "method": {"name": "r²SCAN", "program": "The DFT code and BoltzTraP2 26.3.1", "known_error": "In our tests on 28 metals, its plasma frequencies missed the measured ones by 13% in the median and were mostly too high, most of all in the magnets Fe and FeSn, at 1.7 and 2.6 times the measured."}, "notes": ["BoltzTraP2 interpolated the bands from 247 irreducible k-points. The sums over the Fermi surface are at 300 K, without spin–orbit coupling. The plasma frequency is Drude's, unscreened. All electrons are taken to have one mean free path λ, which isn't calculated. Correlations that make electrons heavier are left out."], "values": {"plasma_frequency_eV": 4.45, "rms_fermi_velocity_1e5_m_per_s": 5.6, "resistivity_times_mean_free_path_1e-16_ohm_m2": 14.7, "lowest_plasma_frequency_eV": 4.35, "highest_plasma_frequency_eV": 4.51, "resistivity_times_mean_free_path_along_best_axis_1e-16_ohm_m2": 14.7, "resistivity_times_mean_free_path_along_worst_axis_1e-16_ohm_m2": 14.8}, "structure": {"cell": {"a": 7.845, "c": 3.868}, "sites": [["La", "1a", 0, 0, 0], ["Ni", "2c", "1/3", "2/3", 0], ["Al", "3f", 0.5, 0, 0], ["Al", "6m", 0.2118, 0.4236, 0.5]], "relaxed_in": "r²SCAN", "starting_structure": "a calculated one from the Alexandria database"}, "ground_state": {"method": "r²SCAN", "program": "dft", "energy_above_hull_meV_per_atom": 38, "magnetic_order": "none"}, "notes_on_the_results": {"notes": ["The plasma frequency is 4.51 eV in the ab plane and 4.35 along c, with a root mean square of 4.45. On their own k-mesh, these sums have 0.42 states per eV and atom at the Fermi level.", "The resistivity times λ is 14.7 × 10⁻¹⁶ Ω m² in the ab plane and 14.8 along c, with a harmonic mean of 14.7.", "The remaining notes are on the crystal's structure and ground state.", "Another structure of this formula, one from Alexandria in space group I4_1/amd, lies 8 meV per atom below the crystal."]}, "run_times": {"this_property": ["r²SCAN single point with band energies (12 atoms, 250 k-points, bands at 49 k-points): 16 s on 4 vCPUs (Intel Xeon).", "r²SCAN single point with band energies, 4 runs (12 atoms, 250 k-points): from 6 s (bands at 108 k-points) to 16 s (bands at 320 k-points) on 16 vCPUs, summing to 38 s.", "BoltzTraP2, band interpolation and Boltzmann transport, 3 runs (12 atoms, 8 bands): from 5 s (49 irreducible k-points) to 6 s (247 irreducible k-points) on 4 vCPUs (AMD EPYC), summing to 17 s.", "Together these used 12 vCPU-minutes."]}}